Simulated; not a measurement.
{"material": "amorphous SiO₂/largely crystalline HfO₂ with an oxide layer of 50% Ga and 50% Sr", "family": "dipole layers between amorphous silica and largely crystalline hafnia", "design": {"dopant": "Sr", "codopant": "Ga", "share": 50}, "added_cations_1e14_per_cm2": {"Ga": 3.63, "Sr": 3.63}, "method": "Learned potentials made this structure. NEP89 quenched the two films, and PET-MAD relaxed them, and then, with every mass set to 25 u, melted the middle of the stack at 5000 K, held it at 3200 K for 4.5 ps, cooled it to 1400 K in 9 ps and then to 100 K, and relaxed it. r²SCAN at 500 eV (PAW, Γ point, dipole correction) then relaxed it for up to 12 steps, towards 0.12 eV/Å. Atoms tagged 0 stayed where the potentials put them, and those tagged 2 moved as one body. The undoped stacks' and crystalline oxides' values were calculated beforehand in the DFT code, with the same PAW files. A threshold shift is the vacuum step of a blank, which is the same stack with a layer of HfO₂, less this stack's.", "check_against_measurements": "This method missed its check: for six elements, differences between mean shifts were 0.32 V off, where 0.25 was allowed and predicting no change gives 0.44. That supports a large change's direction, and not its size. The other quantities are unchecked. No measured shift was compared for Ga. Measured with Sr alone, in other stacks: the most negative of five caps of unknown dose (Kirsch et al., Applied Physics Letters, 2008), whose shifts were 0.25 to 0.6 V in size (Sivasubramani et al., VLSI Symposium 2007).", "limits": "There is no silicon channel, gate metal or fixed charge, and the layer was put at the interface by hand. The potentials have no explicit long-range electrostatics. PET-MAD's energies favour large dipoles more than r²SCAN's do, so it probably exaggerates differences between layers. The slab's free faces can set its gap. The melt's height is fixed by an assumed volume for each oxide, which the added thickness mostly repeats.", "note": "This is one small glass. Its step scatters from glass to glass by 0.6 to 1.2 V, depending on the layer, so only the mean of many is a prediction. A state's shares are as the DFT code divides it among the atoms, and another division would give other shares.", "zero_of_the_shifts": "The blank only adds HfO₂ to HfO₂, which should shift nothing, yet its vacuum step lies 0.26 ± 0.05 V from that of the stack with no layer, for an unknown cause. So the zero of these shifts is unsure by about that much, and those from the blank were mostly more negative than the measured ones.", "threshold_shift_of_all_cells_V": {"mean": -0.615, "standard_error": 0.08, "cells": 128, "mean_from_the_stack_with_no_layer": -0.35}, "r2SCAN": {"vacuum_step_hafnia_less_silica_eV": -0.789, "slab_gap_eV": 3.927, "highest_filled_state_shares": {"O": 0.94, "Si": 0.0, "Hf": 0.02, "Sr": 0.04, "Ga": 0.0}, "lowest_empty_state_shares": {"O": 0.58, "Si": 0.03, "Hf": 0.18, "Sr": 0.07, "Ga": 0.14}, "threshold_shift_V": -1.001, "largest_force_left_eV_per_angstrom": 0.05, "dopants": {"Ga": {"effective_coordination_number": 4.05, "oxygen_bond_angstrom": 1.863, "share_of_its_oxygens_on_Si": 0.19, "share_of_its_oxygens_on_Hf": 0.75}, "Sr": {"effective_coordination_number": 5.14, "oxygen_bond_angstrom": 2.56, "share_of_its_oxygens_on_Si": 0.44, "share_of_its_oxygens_on_Hf": 0.67}}, "Si_O_Si_bridges": 43, "oxygens_on_one_Si": 10, "O_O_bonds": 0}, "structure_from_the_learned_potentials": {"cell_angstrom": [10.5, 10.5, 29.0], "elements": "O O Si O Si O Si O O O O Si O Si O O Si O O O O O O Si O O O O Si O O O Si Si Si O O Si O O Si O Si O O Si Si O O Si O Si Si O Si Si O O O O O O O O O O O Si O O Si Si Hf O O Hf O Hf Hf O O O O O O Hf O Hf O O O O O Hf Hf O Hf Hf O O Hf Hf O O Hf Hf Hf O O Hf O Hf O O O O O O Hf Hf O O O Hf O Hf O O O O O O O O O O O O Hf O O O Hf Hf Sr Ga O Ga O O O O Sr Ga Ga O O O O Sr Sr O", "tags": "111000110001001010101111110011110111101001001100010100001011100110110101222222112212222211212222122111211211212111222212121211211121111121121121111111111111111111", "positions_angstrom": [[6.865, 3.103, 10.488], [3.324, 5.485, 10.092], [1.896, 9.025, 10.641], [10.055, 2.446, 9.067], [4.059, 4.326, 6.117], [10.076, 6.903, 7.908], [3.36, 6.506, 11.387], [0.098, 3.387, 11.516], [9.13, 8.247, 6.03], [6.52, 6.773, 7.872], [8.006, 0.011, 5.962], [5.38, 9.586, 11.0], [5.602, 4.932, 6.051], [1.937, 6.441, 5.809], [1.03, 7.897, 9.828], [5.473, 0.71, 6.699], [6.386, 5.919, 11.912], [7.048, 4.171, 8.104], [7.228, 7.08, 12.613], [9.766, 10.467, 7.815], [9.17, 0.271, 10.218], [5.566, 8.276, 9.985], [2.113, 0.03, 10.031], [3.296, 1.114, 9.592], [3.201, 2.766, 9.905], [9.102, 9.258, 12.248], [3.003, 5.303, 5.271], [2.064, 6.485, 7.434], [9.808, 2.534, 12.719], [6.735, 4.514, 12.691], [1.223, 4.36, 9.223], [4.823, 6.254, 12.031], [3.913, 1.186, 6.543], [8.344, 9.515, 10.816], [7.454, 4.372, 9.665], [3.641, 2.376, 17.436], [3.228, 8.132, 10.949], [9.46, 9.825, 6.325], [6.764, 5.691, 10.334], [7.665, 1.368, 8.156], [1.809, 9.397, 6.066], [8.164, 8.19, 9.863], [6.841, 5.403, 7.048], [6.835, 9.361, 8.075], [6.907, 10.139, 11.167], [10.398, 3.744, 9.931], [6.793, 7.977, 8.93], [0.389, 10.054, 5.541], [3.007, 0.001, 5.834], [3.113, 1.989, 15.891], [3.948, 2.685, 5.824], [2.87, 4.241, 9.134], [1.074, 7.456, 8.269], [0.328, 6.162, 5.504], [9.141, 1.09, 8.831], [9.542, 6.713, 6.382], [5.029, 9.255, 12.561], [3.537, 4.511, 7.597], [4.579, 0.341, 10.252], [3.726, 3.301, 15.108], [9.054, 4.649, 9.831], [3.166, 1.264, 7.989], [1.465, 8.93, 7.629], [10.495, 1.071, 12.68], [5.555, 2.122, 12.676], [2.218, 7.992, 5.304], [10.118, 3.384, 14.039], [6.793, 2.968, 12.12], [8.254, 5.712, 6.268], [1.237, 9.314, 12.103], [6.946, 0.243, 7.205], [10.433, 9.974, 12.873], [9.866, 8.799, 23.292], [2.862, 2.302, 21.723], [8.111, 4.706, 23.719], [8.114, 0.891, 22.204], [9.86, 2.304, 21.72], [4.613, 0.891, 22.207], [7.711, 5.189, 18.417], [8.342, 1.188, 20.052], [2.862, 7.549, 21.707], [1.114, 9.943, 23.724], [5.982, 9.304, 16.919], [8.117, 9.948, 23.724], [9.864, 5.022, 21.904], [6.364, 8.8, 23.296], [6.362, 10.276, 21.914], [1.115, 6.137, 22.187], [5.303, 9.131, 19.774], [8.059, 3.717, 19.89], [4.61, 9.947, 23.729], [8.374, 8.909, 19.682], [9.869, 7.55, 21.704], [2.864, 3.555, 23.305], [6.363, 3.558, 23.3], [8.111, 2.262, 23.676], [2.608, 1.874, 19.377], [9.862, 3.556, 23.302], [9.865, 10.276, 21.908], [1.018, 8.173, 16.437], [10.286, 2.802, 16.226], [5.197, 3.906, 16.597], [4.615, 2.26, 23.68], [9.222, 6.511, 17.812], [4.819, 10.181, 18.307], [1.114, 0.89, 22.202], [9.94, 2.88, 19.535], [0.906, 6.202, 20.018], [1.114, 7.501, 23.662], [9.855, 7.29, 19.552], [1.114, 4.7, 23.72], [5.193, 7.263, 16.878], [3.619, 8.291, 17.614], [1.524, 1.863, 15.829], [6.364, 5.023, 21.899], [8.116, 7.507, 23.658], [6.359, 2.302, 21.72], [2.866, 5.02, 21.906], [9.604, 10.38, 19.018], [8.114, 6.14, 22.185], [1.392, 3.449, 19.119], [4.615, 4.704, 23.72], [8.11, 6.321, 20.141], [2.863, 8.798, 23.294], [2.732, 0.123, 18.271], [7.38, 0.542, 16.319], [1.109, 2.257, 23.677], [0.524, 8.934, 19.036], [8.765, 1.709, 15.627], [0.627, 4.663, 15.929], [6.366, 7.553, 21.706], [4.053, 5.578, 16.817], [9.237, 3.886, 17.723], [10.112, 1.582, 18.011], [8.994, 9.889, 17.118], [6.676, 10.472, 14.479], [4.617, 7.506, 23.658], [3.794, 0.687, 15.103], [6.556, 2.309, 19.64], [2.864, 10.274, 21.911], [6.757, 5.238, 16.447], [4.592, 1.375, 19.942], [4.614, 6.139, 22.185], [6.687, 8.508, 13.916], [1.763, 5.565, 17.786], [5.38, 1.337, 14.289], [6.275, 6.813, 18.526], [9.869, 8.842, 15.838], [6.101, 2.229, 15.766], [0.219, 9.605, 14.389], [8.228, 2.341, 12.51], [2.326, 6.32, 12.588], [2.973, 8.73, 14.0], [6.756, 8.03, 19.858], [1.914, 9.018, 17.794], [8.36, 8.059, 15.047], [5.908, 3.822, 18.5], [6.501, 0.994, 18.125], [5.229, 7.644, 14.878], [1.895, 4.351, 13.856], [8.887, 5.666, 15.294], [0.88, 1.051, 20.096]]}, "structure_after_r2SCAN": {"cell_angstrom": [10.5, 10.5, 29.0], "elements": "O O Si O Si O Si O O O O Si O Si O O Si O O O O O O Si O O O O Si O O O Si Si Si O O Si O O Si O Si O O Si Si O O Si O Si Si O Si Si O O O O O O O O O O O Si O O Si Si Hf O O Hf O Hf Hf O O O O O O Hf O Hf O O O O O Hf Hf O Hf Hf O O Hf Hf O O Hf Hf Hf O O Hf O Hf O O O O O O Hf Hf O O O Hf O Hf O O O O O O O O O O O O Hf O O O Hf Hf Sr Ga O Ga O O O O Sr Ga Ga O O O O Sr Sr O", "tags": "111000110001001010101111110011110111101001001100010100001011100110110101222222112212222211212222122111211211212111222212121211211121111121121121111111111111111111", "positions_angstrom": [[6.955, 3.078, 10.449], [3.367, 5.434, 10.106], [1.963, 8.978, 10.623], [10.055, 2.446, 9.067], [4.059, 4.326, 6.117], [10.076, 6.903, 7.908], [3.421, 6.473, 11.383], [0.145, 3.373, 11.472], [9.13, 8.247, 6.03], [6.52, 6.773, 7.872], [8.006, 0.011, 5.962], [5.408, 9.576, 11.007], [5.602, 4.932, 6.051], [1.937, 6.441, 5.809], [1.043, 7.881, 9.827], [5.473, 0.71, 6.699], [6.445, 5.887, 11.891], [7.048, 4.171, 8.104], [7.31, 7.059, 12.537], [9.766, 10.467, 7.815], [9.155, 0.269, 10.208], [5.584, 8.274, 9.984], [2.187, -0.016, 10.019], [3.342, 1.093, 9.589], [3.238, 2.742, 9.906], [9.221, 9.203, 12.186], [3.003, 5.303, 5.271], [2.064, 6.485, 7.434], [9.875, 2.491, 12.665], [6.827, 4.483, 12.654], [1.258, 4.34, 9.197], [4.882, 6.206, 12.027], [3.913, 1.186, 6.543], [8.389, 9.477, 10.807], [7.502, 4.372, 9.647], [3.783, 2.399, 17.332], [3.278, 8.063, 10.879], [9.46, 9.825, 6.325], [6.787, 5.674, 10.307], [7.665, 1.368, 8.156], [1.809, 9.397, 6.066], [8.185, 8.177, 9.83], [6.841, 5.403, 7.048], [6.835, 9.361, 8.075], [6.955, 10.054, 11.244], [10.426, 3.748, 9.904], [6.793, 7.977, 8.93], [0.389, 10.054, 5.541], [3.007, 0.001, 5.834], [3.274, 1.968, 15.8], [3.948, 2.685, 5.824], [2.901, 4.214, 9.137], [1.074, 7.456, 8.269], [0.328, 6.162, 5.504], [9.141, 1.09, 8.831], [9.542, 6.713, 6.382], [5.006, 9.245, 12.544], [3.537, 4.511, 7.597], [4.651, 0.339, 10.22], [3.902, 3.249, 14.977], [9.098, 4.673, 9.793], [3.166, 1.264, 7.989], [1.465, 8.93, 7.629], [10.587, 1.041, 12.606], [5.622, 2.096, 12.597], [2.218, 7.992, 5.304], [10.195, 3.364, 13.964], [6.875, 2.937, 12.076], [8.254, 5.712, 6.268], [1.342, 9.278, 12.089], [6.946, 0.243, 7.205], [10.531, 9.945, 12.828], [10.066, 8.751, 23.125], [3.062, 2.253, 21.556], [8.311, 4.657, 23.551], [8.314, 0.843, 22.036], [10.06, 2.256, 21.553], [4.813, 0.843, 22.039], [7.888, 5.156, 18.275], [8.531, 1.155, 19.887], [3.062, 7.501, 21.539], [1.314, 9.895, 23.557], [6.186, 9.236, 16.759], [8.317, 9.9, 23.557], [10.064, 4.974, 21.737], [6.564, 8.752, 23.129], [6.562, 10.228, 21.747], [1.315, 6.089, 22.019], [5.489, 9.107, 19.601], [8.24, 3.68, 19.743], [4.81, 9.899, 23.562], [8.577, 8.872, 19.563], [10.069, 7.502, 21.537], [3.064, 3.507, 23.137], [6.563, 3.51, 23.132], [8.311, 2.214, 23.508], [2.795, 1.839, 19.235], [10.062, 3.508, 23.135], [10.065, 10.228, 21.741], [1.198, 8.14, 16.296], [10.425, 2.753, 16.093], [5.379, 3.891, 16.446], [4.815, 2.212, 23.513], [9.402, 6.484, 17.636], [5.008, 10.14, 18.126], [1.314, 0.842, 22.035], [10.116, 2.847, 19.4], [1.089, 6.154, 19.849], [1.313, 7.453, 23.495], [10.05, 7.248, 19.386], [1.314, 4.651, 23.553], [5.391, 7.185, 16.748], [3.809, 8.268, 17.424], [1.689, 1.863, 15.678], [6.564, 4.975, 21.731], [8.316, 7.459, 23.49], [6.559, 2.254, 21.552], [3.065, 4.972, 21.739], [9.816, 10.348, 18.901], [8.314, 6.092, 22.017], [1.559, 3.407, 18.997], [4.815, 4.656, 23.553], [8.324, 6.27, 19.974], [3.063, 8.75, 23.127], [2.92, 0.092, 18.122], [7.556, 0.481, 16.172], [1.309, 2.208, 23.51], [0.726, 8.892, 18.891], [8.971, 1.587, 15.467], [0.787, 4.626, 15.788], [6.566, 7.505, 21.538], [4.213, 5.538, 16.693], [9.375, 3.84, 17.55], [10.299, 1.546, 17.867], [9.153, 9.84, 17.032], [6.815, 10.452, 14.337], [4.817, 7.458, 23.49], [3.973, 0.64, 15.093], [6.743, 2.263, 19.475], [3.063, 10.226, 21.743], [6.897, 5.275, 16.298], [4.79, 1.337, 19.776], [4.814, 6.091, 22.018], [6.777, 8.486, 13.84], [1.936, 5.493, 17.637], [5.508, 1.299, 14.21], [6.438, 6.762, 18.43], [9.997, 8.776, 15.777], [6.298, 2.213, 15.638], [0.31, 9.587, 14.342], [8.297, 2.29, 12.469], [2.39, 6.316, 12.59], [3.001, 8.605, 14.053], [6.947, 8.017, 19.708], [2.112, 8.981, 17.658], [8.463, 8.049, 14.952], [6.113, 3.777, 18.328], [6.676, 0.955, 17.956], [5.344, 7.569, 14.761], [2.025, 4.261, 13.757], [9.053, 5.64, 15.124], [1.065, 0.998, 19.933]]}, "run_times": ["melt and quench of 2 cells with the learned potential PET-MAD, 64 runs (162 atoms): 2,303 to 5,479 s each on 4 vCPUs (AMD EPYC, Intel Xeon).", "r²SCAN relaxation, 128 runs (162 atoms): 106 to 926 s each on 16 vCPUs (AMD EPYC, Intel Xeon).", "HSE06 single point, 4 runs (162 atoms): 407 to 569 s each on 16 vCPUs (AMD EPYC)."]}